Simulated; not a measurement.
{"formula": "Au3Zn13", "space_group": "Amm2", "property": "Bader charges", "method": {"name": "r²SCAN, with Bader's analysis of the density", "program": "our DFT code", "known_error": "In our tests on over 100 crystals, our DFT code's and VASP's mean charges of an element differed by 0.01 e in the median, and by about 0.3 e at most, in perchlorates, where our DFT code's match a calculation with all the electrons."}, "notes": ["Sites are numbered by element in the order of the structure's list, and are given only where an element's atoms differ by 0.05 e or more.", "A Bader charge is not an oxidation state: in a salt it's usually smaller, and in an alloy it also counts how the atoms share the space.", "Our own script averages the atoms' charges, and gives any maximum of the density on a bond between two like atoms of a non-metal or metalloid to those atoms.", "Electrons between the atoms, as in an electride, count as an atom's unless the density has a maximum there.", "The values leave out spin–orbit coupling."], "values": {"mean_charges_e": {"Au": -0.81, "Zn": 0.19}, "charges_of_unlike_sites_e": {"Au1": -0.77, "Au2": -0.83, "Zn1": 0.12, "Zn2": 0.1, "Zn3": 0.18, "Zn4": 0.1, "Zn5": 0.31, "Zn6": 0.14, "Zn7": 0.23}, "mean_basin_volumes_Å3": {"Au": 20.5, "Zn": 13.4}}, "structure": {"cell": {"a": 7.741, "b": 7.753, "c": 7.876}, "sites": [["Au", "2a", 0, 0, 0], ["Au", "4c", 0.2577, 0, 0.2795], ["Zn", "2a", 0, 0, 0.5228], ["Zn", "2b", 0.5, 0, 0.0192], ["Zn", "2b", 0.5, 0, 0.5294], ["Zn", "4c", 0.2531, 0, 0.7675], ["Zn", "4d", 0, 0.2457, 0.2616], ["Zn", "4e", 0.5, 0.2433, 0.7749], ["Zn", "8f", 0.2529, 0.2489, 0.024]], "relaxed_in": "r²SCAN", "starting_structure": "a calculated one from the Alexandria database"}, "ground_state": {"method": "r²SCAN", "program": "our DFT code", "energy_above_hull_meV_per_atom": 60, "magnetic_order": "none"}, "run_times": {"this_property": ["Our DFT code, r²SCAN single point with Bader charges (16 atoms, 392 k-points): 59 s on 16 vCPUs (Intel Xeon)."]}}